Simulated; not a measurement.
{"subject": "Diffusion of Fe as an interstitial, at charge +1, along the Σ9 (221)[1-10] symmetric tilt boundary of Si (diamond)", "series": ["Interstitials diffusing along the Σ9 (221)[1-10] symmetric tilt boundary of Si (diamond), in which the moving element or its charge changes", "Diffusion of Fe as an interstitial, at charge +1, along grain boundaries of Si (diamond), in which the boundary changes"], "method": "Plane-wave PAW r²SCAN, at a cutoff of 510 eV, with no spin–orbit coupling, zero-point energy, tunnelling or entropy. The periodic cell has 204 sites and one defect, 11.5 Å from its images. Its size is fixed, as are the atoms at its second boundary, 15.5 Å away. The perfect crystal's cell has 216 sites, and meshes that are about as dense. A learned potential proposed the defect's forms and the hops between them, some of several atoms at once, within about 4.5 Å of the boundary. An optimiser of ours then relaxed on r²SCAN's forces the forms that might be lowest, and the forms and saddles of the lowest routes, aiming at 0.03 eV/Å, on 4 k-points and with a Gaussian smearing of 0.01 eV. Hops in which atoms pass from site to site in a ring round the cell were left out. Each relaxed hop was traced from end to end, in steps that move no atom by more than about 0.7 Å, so a short one may have no points but its ends and its top. No frequencies were calculated. Each energy is a single point on 4 k-points, with a search for lower electronic states, extrapolated from a smearing of 0.01 eV. In the hybrids that search is the program's lighter one. The other methods are such single points on r²SCAN's deciding structures, on 4 k-points, scaled to their own volume of Si: HSE06 (390 eV, lengths × 0.999), DD-PBE0 (390 eV, lengths × 1.0024) and PBEsol (390 eV, lengths × 0.9978). Lengths, charges and moments are r²SCAN's. DD-PBE0 is a dielectric-dependent hybrid, whose share of exact exchange, 0.085, is one over r²SCAN's electronic permittivity of the host. The cell's charge is fixed, on a uniform background, with no correction for its images. Levels are means over the k-points, counted from the perfect crystal's valence edge. One with little share near the defect is the host's. The cell's charge bends the bands, and so shifts them by tenths of an eV or more. A route is a chain of hops that carries Fe on without end, at least partly along the named direction, and its migration barrier is its highest point over that defect's lowest form. Each migration barrier counts from the lowest state in its own cell, so where the boundary binds the mover it can have a higher one than the crystal and still carry more.", "known_errors": "In random cases with a gap, a second search, twice as hard and on another potential, changed the easiest direction's value by 0.14 eV on average (10% of the mean value), and by over 0.1 eV in 2 of 12, and the other direction's by 0.05 eV on average (3% of the mean value), and by over 0.1 eV in 1 of 10. In tests, mostly of metals' grain boundaries, a new search in a cell of about twice the area changed the easiest direction's value by 0.15 eV on average (8% of the mean value), and by over 0.1 eV in 7 of 12, and the other direction's by 0.13 eV on average (6% of the mean value), and by over 0.1 eV in 3 of 11. One ordered boundary or interface at 0 K isn't a real one, which is more disordered and has many routes.", "lab_check": "Too few measurements could be compared to pass or fail our migration barriers in semiconductors. The mean error of r²SCAN was 1.39 eV for 5 activation energies of guests in polycrystalline Si, two of them of one guest (51% of their size, with 4 of ours too low). A dopant's measured one includes the cost of forming the defect that carries it, which a migration barrier doesn't. Counted instead from the dopant on its site, as we did only afterwards, As's two values are 30 and 33% too low.", "clean_boundary": {"method": "r²SCAN", "crystal": "diamond", "sigma": 9, "disorientation_deg": 38.94, "energy_J_m2": 0.226, "excess_volume_A": 0.08, "roomiest_hole_radius_A": 2.63, "roomiest_hole_radius_in_the_bulk_A": 2.36, "repeat_in_coincidence_cells": 1, "found_by": "A search of 747 trials on interatomic potentials, ranked by the learned PET-MAD, varied the grains' slide, the boundary's number of atoms and its repeat, at the crystal's composition. r²SCAN relaxed the lowest candidates, and this is the lowest of those that ended soundly, or the simplest that ties with it."}, "gap_of_the_perfect_crystal_eV": {"r²SCAN": 0.77, "HSE06": 1.14, "DD-PBE0": 0.99, "PBEsol": 0.47}, "in_the_perfect_crystal": [{"defect": "Fe as an interstitial", "searched": {"PET-MAD": {"starts": 51, "forms": 3, "paths": 12}, "r²SCAN": {"forms": 4, "paths": 3}}, "forms": [{"form": "A", "Fe": {"neighbours_A": {"Si": [2.41, 2.41, 2.42, 2.44, 2.68, 2.68, 2.7, 2.79, 2.8, 2.8]}, "next_atom_beyond_those_A": 4.48, "Voronoi_volume_A3": 15.1, "Bader_charge_e": 0.4, "moment_muB": 2.46}, "levels": {"r²SCAN": {"highest_filled": {"eV": -0.13, "share_near_the_defect": 0.2}, "lowest_empty": {"eV": 0.42, "share_near_the_defect": 0.68}, "cell_moment_muB": 3.0}, "HSE06": {"highest_filled": {"eV": -0.15, "share_near_the_defect": 0.1}, "lowest_empty": {"eV": 1.16, "share_near_the_defect": 0.41}, "cell_moment_muB": 3.0}}, "over_the_lowest_form_eV": {"r²SCAN": 0.0}}, {"form": "B", "Fe": {"neighbours_A": {"Si": [2.35, 2.35, 2.35, 2.35, 2.35, 2.35]}, "next_atom_beyond_those_A": 3.54, "Voronoi_volume_A3": 15.8, "Bader_charge_e": 0.19, "moment_muB": 2.3}, "levels": {"r²SCAN": {"highest_filled": {"eV": -0.13, "share_near_the_defect": 0.08}, "lowest_empty": {"eV": 0.6, "share_near_the_defect": 0.61}, "cell_moment_muB": 3.0}}, "over_the_lowest_form_eV": {"r²SCAN": 0.38}}], "main_hops": [{"hop": 1, "between_forms": ["B", "B"], "atoms_that_move_A": [["Fe", 1.92]], "Fe_at_the_top": {"neighbours_A": {"Si": [2.27, 2.36, 2.38, 2.39, 2.42, 2.49]}, "next_atom_beyond_those_A": 3.08, "Voronoi_volume_A3": 15.7, "Bader_charge_e": 0.25, "moment_muB": 2.38}, "levels": {"r²SCAN": {"highest_filled": {"eV": -0.11, "share_near_the_defect": 0.27}, "lowest_empty": {"eV": 0.54, "share_near_the_defect": 0.64}, "cell_moment_muB": 3.0}, "HSE06": {"highest_filled": {"eV": -0.13, "share_near_the_defect": 0.15}, "lowest_empty": {"eV": 1.18, "share_near_the_defect": 0.36}, "cell_moment_muB": 3.0}}, "top_over_its_two_ends_eV": {"r²SCAN": [0.23, 0.23]}, "top_over_the_lowest_form_eV": {"r²SCAN": 0.61}}], "lowest_route_in_any_direction": {"hops_in_a_repeat": 2, "repeat_A": 3.85, "highest_hop": 1, "migration_barrier_eV": {"r²SCAN": 0.61, "HSE06": 0.64, "DD-PBE0": 0.6, "PBEsol": 0.67}}}], "at_the_boundary": [{"defect": "Fe as an interstitial", "searched": {"PET-MAD": {"starts": 113, "forms": 19, "paths": 179}, "r²SCAN": {"forms": 27, "paths": 17, "further_tops_looked_at": 6}}, "forms": [{"form": "A", "Fe": {"height_A": 4.34, "neighbours_A": {"Si": [2.38, 2.42, 2.43, 2.45, 2.53, 2.71, 2.72, 2.74, 2.82, 2.85]}, "next_atom_beyond_those_A": 4.35, "Voronoi_volume_A3": 14.9, "moment_muB": 2.46}, "levels": {"r²SCAN": {"highest_filled": {"eV": -0.24, "share_near_the_defect": 0.03}, "lowest_empty": {"eV": 0.44, "share_near_the_defect": 0.7}, "cell_moment_muB": 3.0}, "HSE06": {"highest_filled": {"eV": -0.23, "share_near_the_defect": 0.01}, "lowest_empty": {"eV": 1.18, "share_near_the_defect": 0.44}, "cell_moment_muB": 3.0}}, "over_the_lowest_form_eV": {"r²SCAN": 0.0}}, {"form": "B", "Fe": {"height_A": 3.12, "neighbours_A": {"Si": [2.37, 2.39, 2.42, 2.42, 2.54, 2.75, 2.75, 2.77, 2.77, 2.8]}, "next_atom_beyond_those_A": 4.05, "Voronoi_volume_A3": 14.8, "moment_muB": 2.43}, "levels": {"r²SCAN": {"highest_filled": {"eV": -0.21, "share_near_the_defect": 0.23}, "lowest_empty": {"eV": 0.44, "share_near_the_defect": 0.7}, "cell_moment_muB": 3.0}, "HSE06": {"highest_filled": {"eV": -0.23, "share_near_the_defect": 0.02}, "lowest_empty": {"eV": 1.18, "share_near_the_defect": 0.45}, "cell_moment_muB": 3.0}}, "over_the_lowest_form_eV": {"r²SCAN": 0.03}}, {"form": "C", "Fe": {"height_A": 3.48, "neighbours_A": {"Si": [2.42, 2.42, 2.42, 2.43, 2.57, 2.71, 2.72, 2.77, 2.77, 2.83]}, "next_atom_beyond_those_A": 4.36, "Voronoi_volume_A3": 14.9, "moment_muB": 2.46}, "levels": {"r²SCAN": {"highest_filled": {"eV": -0.23, "share_near_the_defect": 0.09}, "lowest_empty": {"eV": 0.45, "share_near_the_defect": 0.71}, "cell_moment_muB": 3.0}}, "over_the_lowest_form_eV": {"r²SCAN": 0.06}}, {"form": "D", "Fe": {"height_A": 2.04, "neighbours_A": {"Si": [2.38, 2.42, 2.44, 2.44, 2.62, 2.69, 2.7, 2.77, 2.81, 2.82]}, "next_atom_beyond_those_A": 4.42, "Voronoi_volume_A3": 15.0, "moment_muB": 2.48}, "levels": {"r²SCAN": {"highest_filled": {"eV": -0.24, "share_near_the_defect": 0.06}, "lowest_empty": {"eV": 0.42, "share_near_the_defect": 0.72}, "cell_moment_muB": 3.0}}, "over_the_lowest_form_eV": {"r²SCAN": 0.12}}, {"form": "E", "Fe": {"height_A": 2.53, "neighbours_A": {"Si": [2.39, 2.43, 2.44, 2.44, 2.63, 2.7, 2.73, 2.78, 2.8, 2.81]}, "next_atom_beyond_those_A": 4.44, "Voronoi_volume_A3": 15.1, "moment_muB": 2.48}, "levels": {"r²SCAN": {"highest_filled": {"eV": -0.23, "share_near_the_defect": 0.09}, "lowest_empty": {"eV": 0.4, "share_near_the_defect": 0.72}, "cell_moment_muB": 3.0}}, "over_the_lowest_form_eV": {"r²SCAN": 0.14}}, {"form": "F", "Fe": {"height_A": 0.88, "neighbours_A": {"Si": [2.53, 2.56, 2.56, 2.66, 2.75, 2.89, 2.89, 2.97, 2.97, 3.02, 3.08]}, "next_atom_beyond_those_A": 4.46, "Voronoi_volume_A3": 18.6, "moment_muB": 2.76}, "levels": {"r²SCAN": {"highest_filled": {"eV": -0.18, "share_near_the_defect": 0.38}, "lowest_empty": {"eV": 0.82, "share_near_the_defect": 0.34}, "cell_moment_muB": 3.0}}, "over_the_lowest_form_eV": {"r²SCAN": 0.15}}, {"form": "G", "Fe": {"height_A": 1.32, "neighbours_A": {"Si": [2.45, 2.53, 2.58, 2.58, 2.74, 2.85, 2.85, 3.14, 3.21, 3.22]}, "next_atom_beyond_those_A": 3.59, "Voronoi_volume_A3": 18.9, "moment_muB": 2.75}, "levels": {"r²SCAN": {"highest_filled": {"eV": -0.24, "share_near_the_defect": 0.08}, "lowest_empty": {"eV": 0.74, "share_near_the_defect": 0.31}, "cell_moment_muB": 3.0}}, "over_the_lowest_form_eV": {"r²SCAN": 0.29}}, {"form": "H", "Fe": {"height_A": 0.93, "neighbours_A": {"Si": [2.32, 2.32, 2.32, 2.34, 2.34, 2.34]}, "next_atom_beyond_those_A": 3.57, "Voronoi_volume_A3": 16.7, "moment_muB": 2.26}, "levels": {"r²SCAN": {"highest_filled": {"eV": -0.26, "share_near_the_defect": 0.02}, "lowest_empty": {"eV": 0.43, "share_near_the_defect": 0.65}, "cell_moment_muB": 3.0}}, "over_the_lowest_form_eV": {"r²SCAN": 0.39}}, {"form": "I", "Fe": {"height_A": 0.6, "neighbours_A": {"Si": [2.42, 2.45, 2.48, 2.69, 2.72]}, "next_atom_beyond_those_A": 3.08, "Voronoi_volume_A3": 19.4, "moment_muB": 2.77}, "levels": {"r²SCAN": {"highest_filled": {"eV": -0.22, "share_near_the_defect": 0.17}, "lowest_empty": {"eV": 0.78, "share_near_the_defect": 0.34}, "cell_moment_muB": 3.0}}, "over_the_lowest_form_eV": {"r²SCAN": 0.42}}, {"form": "J", "Fe": {"height_A": 1.75, "neighbours_A": {"Si": [2.34, 2.34, 2.36, 2.36, 2.36, 2.37]}, "next_atom_beyond_those_A": 3.58, "Voronoi_volume_A3": 17.0, "moment_muB": 2.36}, "levels": {"r²SCAN": {"highest_filled": {"eV": -0.26, "share_near_the_defect": 0.02}, "lowest_empty": {"eV": 0.48, "share_near_the_defect": 0.68}, "cell_moment_muB": 3.0}}, "over_the_lowest_form_eV": {"r²SCAN": 0.45}}], "main_hops": [{"hop": 1, "between_forms": ["F", "G"], "atoms_that_move_A": [["Fe", 2.13]], "Fe_at_the_top": {"height_A": 1.19, "neighbours_A": {"Si": [2.44, 2.44, 2.47, 2.58, 2.64]}, "next_atom_beyond_those_A": 2.97, "Voronoi_volume_A3": 19.5, "moment_muB": 2.72}, "levels": {"r²SCAN": {"highest_filled": {"eV": -0.21, "share_near_the_defect": 0.22}, "lowest_empty": {"eV": 0.78, "share_near_the_defect": 0.56}, "cell_moment_muB": 3.0}, "HSE06": {"highest_filled": {"eV": -0.23, "share_near_the_defect": 0.07}, "lowest_empty": {"eV": 1.18, "share_near_the_defect": 0.35}, "cell_moment_muB": 3.0}}, "top_over_its_two_ends_eV": {"r²SCAN": [0.31, 0.17]}, "top_over_the_lowest_form_eV": {"r²SCAN": 0.46}}, {"hop": 2, "between_forms": ["H", "D"], "atoms_that_move_A": [["Fe", 1.17]], "Fe_at_the_top": {"height_A": 1.34, "neighbours_A": {"Si": [2.31, 2.32, 2.39, 2.4, 2.4, 2.41]}, "next_atom_beyond_those_A": 3.1, "Voronoi_volume_A3": 16.0, "moment_muB": 2.39}, "levels": {"r²SCAN": {"highest_filled": {"eV": -0.22, "share_near_the_defect": 0.28}, "lowest_empty": {"eV": 0.44, "share_near_the_defect": 0.68}, "cell_moment_muB": 3.0}}, "top_over_its_two_ends_eV": {"r²SCAN": [0.26, 0.53]}, "top_over_the_lowest_form_eV": {"r²SCAN": 0.66}}, {"hop": 3, "between_forms": ["I", "H"], "atoms_that_move_A": [["Fe", 1.84]], "Fe_at_the_top": {"height_A": 0.53, "neighbours_A": {"Si": [2.3, 2.3, 2.35, 2.39, 2.42, 2.46]}, "next_atom_beyond_those_A": 3.35, "Voronoi_volume_A3": 17.5, "moment_muB": 2.35}, "levels": {"r²SCAN": {"highest_filled": {"eV": -0.24, "share_near_the_defect": 0.26}, "lowest_empty": {"eV": 0.36, "share_near_the_defect": 0.65}, "cell_moment_muB": 3.0}}, "top_over_its_two_ends_eV": {"r²SCAN": [0.26, 0.28]}, "top_over_the_lowest_form_eV": {"r²SCAN": 0.67}}, {"hop": 4, "between_forms": ["J", "E"], "atoms_that_move_A": [["Fe", 1.24]], "Fe_at_the_top": {"height_A": 2.09, "neighbours_A": {"Si": [2.28, 2.34, 2.37, 2.42, 2.43, 2.48]}, "next_atom_beyond_those_A": 3.14, "Voronoi_volume_A3": 16.4, "moment_muB": 2.4}, "levels": {"r²SCAN": {"highest_filled": {"eV": -0.24, "share_near_the_defect": 0.05}, "lowest_empty": {"eV": 0.49, "share_near_the_defect": 0.69}, "cell_moment_muB": 3.0}, "HSE06": {"highest_filled": {"eV": -0.24, "share_near_the_defect": 0.02}, "lowest_empty": {"eV": 1.18, "share_near_the_defect": 0.5}, "cell_moment_muB": 3.0}}, "top_over_its_two_ends_eV": {"r²SCAN": [0.22, 0.54]}, "top_over_the_lowest_form_eV": {"r²SCAN": 0.67}}, {"hop": 5, "between_forms": ["E", "D"], "atoms_that_move_A": [["Fe", 2.47]], "Fe_at_the_top": {"height_A": 2.28, "neighbours_A": {"Si": [2.28, 2.36, 2.37, 2.42, 2.43, 2.46]}, "next_atom_beyond_those_A": 3.12, "Voronoi_volume_A3": 15.7, "moment_muB": 2.42}, "levels": {"r²SCAN": {"highest_filled": {"eV": -0.23, "share_near_the_defect": 0.16}, "lowest_empty": {"eV": 0.57, "share_near_the_defect": 0.68}, "cell_moment_muB": 3.0}, "HSE06": {"highest_filled": {"eV": -0.23, "share_near_the_defect": 0.05}, "lowest_empty": {"eV": 1.21, "share_near_the_defect": 0.46}, "cell_moment_muB": 3.0}}, "top_over_its_two_ends_eV": {"r²SCAN": [0.57, 0.58]}, "top_over_the_lowest_form_eV": {"r²SCAN": 0.7}}], "lowest_route_along_[1-10]": {"hops_in_a_repeat": 2, "repeat_A": {"[1-10]": 3.85, "[11-4]": 0.0}, "highest_hop": 1, "migration_barrier_eV": {"r²SCAN": 0.46, "HSE06": 0.24, "DD-PBE0": 0.46, "PBEsol": 0.78}}, "lowest_route_along_[11-4]": {"hops_in_a_repeat": 12, "repeat_A": {"[1-10]": 7.7, "[11-4]": 11.55}, "highest_hop": 5, "migration_barrier_eV": {"r²SCAN": 0.7, "HSE06": 0.71, "DD-PBE0": 0.7, "PBEsol": 0.78}}}], "result": {"in the perfect crystal": {"migration_barrier_eV": {"r²SCAN": 0.61, "HSE06": 0.64, "DD-PBE0": 0.6, "PBEsol": 0.67}}, "along [1-10]": {"migration_barrier_eV": {"r²SCAN": 0.46, "HSE06": 0.24, "DD-PBE0": 0.46, "PBEsol": 0.78}}, "along [11-4]": {"migration_barrier_eV": {"r²SCAN": 0.7, "HSE06": 0.71, "DD-PBE0": 0.7, "PBEsol": 0.78}}, "easiest_direction_less_the_perfect_crystal_eV": {"r²SCAN": -0.15, "HSE06": -0.4, "DD-PBE0": -0.14, "PBEsol": 0.11}, "agreement": "The methods disagree on the sign. In r²SCAN, HSE06 and DD-PBE0 the migration barrier is lower along the boundary. In PBEsol the migration barrier is higher along the boundary. They span 0.51 eV, or 128% of the largest. A charged cell gives no segregation energy, so this doesn't say whether the boundary carries more or less than the crystal. A barrier can be higher only because the defect is bound.", "log10_rates": {"about": "The common logarithm of (kT/h) exp(−E/kT), per second, with that migration barrier as E. The prefactor is assumed, and entropies and correlation are left out, so it may be off by a few powers of ten. It's for a defect that is already there.", "at_400_C": {"easiest direction": {"r²SCAN": 9.7, "HSE06": 11.4, "DD-PBE0": 9.7, "PBEsol": 7.3, "spread": 4.1}, "perfect crystal": {"r²SCAN": 8.6, "HSE06": 8.4, "DD-PBE0": 8.7, "PBEsol": 8.1, "spread": 0.6}}, "at_1000_C": {"easiest direction": {"r²SCAN": 11.6, "HSE06": 12.5, "DD-PBE0": 11.6, "PBEsol": 10.3, "spread": 2.2}, "perfect crystal": {"r²SCAN": 11.0, "HSE06": 10.9, "DD-PBE0": 11.0, "PBEsol": 10.8, "spread": 0.2}}}}, "structures": {"of": "Fe as an interstitial, at the boundary, relaxed in r²SCAN", "cell_A": [[11.549, 0.0, 0.0], [0.0, 11.549, 0.0], [0.0, 0.0, 31.0026]], "boundary_at_z_A": 15.5, "symbols": "Si Si Si Si Si Si Si Si Si Si Si Si Si Si Si Si Si Si Si Si Si Si Si Si Si Si Si Si Si Si Si Si Si Si Si Si Si Si Si Si Si Si Si Si Si Si Si Si Si Si Si Si Si Si Si Si Si Si Si Si Si Si Si Si Si Si Si Si Si Si Si Si Si Si Si Si Si Si Si Si Si Si Si Si Si Si Si Si Si Si Si Si Si Si Si Si Si Si Si Si Si Si Si Si Si Si Si Si Si Si Si Si Si Si Si Si Si Si Si Si Si Si Si Si Si Si Si Si Si Si Si Si Si Si Si Si Si Si Si Si Si Si Si Si Si Si Si Si Si Si Si Si Si Si Si Si Si Si Si Si Si Si Si Si Si Si Si Si Si Si Si Si Si Si Si Si Si Si Si Si Si Si Si Si Si Si Si Si Si Si Si Si Si Si Si Si Si Si Si Si Si Si Si Si Fe", "lowest_form_A": [[2.89, 6.93, 0.26], [0.96, 5.62, 0.68], [0.96, 10.05, 1.24], [2.89, 8.79, 1.65], [2.89, 3.01, 29.35], [0.96, 4.27, 29.76], [0.96, 11.39, 30.32], [2.89, 1.16, 30.74], [6.74, 6.93, 0.26], [4.81, 5.62, 0.68], [4.81, 10.05, 1.24], [6.74, 8.79, 1.65], [6.74, 3.01, 29.35], [4.81, 4.27, 29.76], [4.81, 11.39, 30.32], [6.74, 1.16, 30.74], [10.59, 6.93, 0.26], [8.66, 5.62, 0.68], [8.66, 10.05, 1.24], [10.59, 8.79, 1.65], [10.59, 3.01, 29.35], [8.66, 4.27, 29.76], [8.66, 11.39, 30.32], [10.59, 1.16, 30.74], [2.89, 1.53, 2.1], [0.96, 0.33, 2.7], [0.96, 4.83, 2.9], [2.89, 3.54, 3.33], [2.89, 8.04, 3.89], [0.96, 6.74, 4.3], [0.96, 11.21, 4.92], [2.88, 9.93, 5.3], [2.89, 2.88, 5.63], [0.96, 1.64, 6.18], [0.96, 6.09, 6.57], [2.89, 4.8, 7.01], [2.88, 9.3, 7.55], [0.97, 8.01, 7.94], [0.95, 0.95, 8.45], [2.89, 11.23, 8.92], [2.91, 4.13, 9.28], [0.98, 2.84, 9.85], [0.93, 7.39, 10.2], [2.91, 6.09, 10.59], [2.89, 10.58, 11.19], [0.96, 9.27, 11.62], [0.97, 2.21, 12.2], [2.9, 0.93, 12.6], [2.93, 5.44, 12.84], [1.02, 4.18, 13.48], [0.97, 8.54, 13.86], [2.89, 7.28, 14.27], [2.89, 0.15, 14.83], [0.97, 10.39, 15.25], [0.95, 4.65, 15.82], [2.9, 5.94, 16.2], [2.89, 1.5, 16.75], [0.96, 2.76, 17.16], [0.96, 10.02, 17.61], [2.89, 11.23, 18.21], [2.89, 6.72, 18.42], [0.96, 8.01, 18.84], [0.96, 3.51, 19.41], [2.89, 4.81, 19.82], [2.89, 0.34, 20.43], [0.96, 1.62, 20.81], [0.96, 8.66, 21.14], [2.89, 9.92, 21.7], [2.89, 5.46, 22.1], [0.96, 6.76, 22.53], [0.96, 2.25, 23.06], [2.89, 3.53, 23.46], [2.89, 10.57, 23.98], [0.96, 0.32, 24.42], [0.96, 7.41, 24.81], [2.89, 8.66, 25.37], [2.89, 4.16, 25.7], [0.96, 5.44, 26.09], [0.96, 0.97, 26.69], [2.89, 2.27, 27.11], [2.89, 9.32, 27.67], [0.96, 10.61, 28.1], [0.96, 6.1, 28.3], [2.89, 7.31, 28.91], [6.74, 1.53, 2.1], [4.81, 0.33, 2.7], [4.81, 4.83, 2.9], [6.74, 3.54, 3.33], [6.74, 8.04, 3.89], [4.81, 6.74, 4.31], [4.81, 11.22, 4.92], [6.74, 9.94, 5.3], [6.74, 2.88, 5.63], [4.81, 1.63, 6.19], [4.82, 6.09, 6.58], [6.74, 4.78, 7.02], [6.74, 9.31, 7.55], [4.81, 8.02, 7.94], [4.81, 0.98, 8.47], [6.74, 11.23, 8.92], [6.74, 4.14, 9.3], [4.83, 2.87, 9.88], [4.81, 7.41, 10.19], [6.71, 6.09, 10.59], [6.73, 10.59, 11.19], [4.81, 9.28, 11.62], [4.82, 2.22, 12.18], [6.74, 0.93, 12.61], [6.75, 5.44, 12.81], [4.84, 4.22, 13.42], [4.82, 8.53, 13.86], [6.74, 7.27, 14.27], [6.74, 0.15, 14.83], [4.82, 10.39, 15.25], [4.81, 4.61, 15.78], [6.74, 5.93, 16.19], [6.74, 1.5, 16.75], [4.82, 2.76, 17.17], [4.81, 10.02, 17.61], [6.74, 11.22, 18.21], [6.74, 6.72, 18.42], [4.82, 8.01, 18.84], [4.82, 3.5, 19.41], [6.74, 4.81, 19.82], [6.74, 0.33, 20.43], [4.81, 1.61, 20.82], [4.81, 8.66, 21.15], [6.74, 9.92, 21.71], [6.74, 5.46, 22.1], [4.81, 6.76, 22.53], [4.81, 2.25, 23.06], [6.74, 3.53, 23.46], [6.74, 10.57, 23.98], [4.81, 0.32, 24.42], [4.81, 7.41, 24.81], [6.74, 8.66, 25.37], [6.74, 4.16, 25.7], [4.81, 5.44, 26.09], [4.81, 0.97, 26.69], [6.74, 2.27, 27.11], [6.74, 9.32, 27.67], [4.81, 10.61, 28.1], [4.81, 6.1, 28.31], [6.74, 7.31, 28.91], [10.59, 1.53, 2.1], [8.66, 0.33, 2.7], [8.66, 4.83, 2.9], [10.58, 3.54, 3.33], [10.59, 8.04, 3.89], [8.66, 6.74, 4.31], [8.66, 11.21, 4.92], [10.59, 9.93, 5.31], [10.58, 2.89, 5.63], [8.66, 1.63, 6.19], [8.66, 6.08, 6.58], [10.59, 4.8, 7.02], [10.59, 9.29, 7.55], [8.66, 8.02, 7.94], [8.66, 0.98, 8.47], [10.57, 11.22, 8.92], [10.57, 4.16, 9.3], [8.66, 2.88, 9.88], [8.58, 7.43, 10.2], [10.5, 6.16, 10.54], [10.59, 10.58, 11.19], [8.65, 9.3, 11.63], [8.66, 2.22, 12.17], [10.58, 0.93, 12.61], [10.6, 5.44, 12.79], [8.68, 4.23, 13.4], [8.66, 8.53, 13.86], [10.6, 7.27, 14.25], [10.59, 0.15, 14.83], [8.67, 10.38, 15.25], [8.66, 4.61, 15.76], [10.56, 5.95, 16.19], [10.59, 1.5, 16.75], [8.66, 2.76, 17.16], [8.66, 10.02, 17.61], [10.59, 11.22, 18.21], [10.58, 6.72, 18.42], [8.66, 8.01, 18.85], [8.66, 3.51, 19.4], [10.59, 4.81, 19.82], [10.59, 0.34, 20.43], [8.66, 1.62, 20.81], [8.66, 8.66, 21.15], [10.59, 9.92, 21.7], [10.59, 5.46, 22.09], [8.66, 6.76, 22.53], [8.66, 2.25, 23.06], [10.59, 3.53, 23.46], [10.59, 10.57, 23.98], [8.66, 0.32, 24.42], [8.66, 7.41, 24.81], [10.59, 8.66, 25.37], [10.59, 4.16, 25.7], [8.66, 5.44, 26.09], [8.66, 0.97, 26.69], [10.59, 2.27, 27.11], [10.59, 9.32, 27.67], [8.66, 10.61, 28.1], [8.66, 6.1, 28.31], [10.59, 7.31, 28.91], [0.89, 4.82, 11.16]], "top_of_the_easiest_route_A": [[2.89, 6.93, 0.26], [0.96, 5.62, 0.68], [0.96, 10.05, 1.24], [2.89, 8.79, 1.65], [2.89, 3.01, 29.35], [0.96, 4.27, 29.76], [0.96, 11.39, 30.32], [2.89, 1.16, 30.74], [6.74, 6.93, 0.26], [4.81, 5.62, 0.68], [4.81, 10.05, 1.24], [6.74, 8.79, 1.65], [6.74, 3.01, 29.35], [4.81, 4.27, 29.76], [4.81, 11.39, 30.32], [6.74, 1.16, 30.74], [10.59, 6.93, 0.26], [8.66, 5.62, 0.68], [8.66, 10.05, 1.24], [10.59, 8.79, 1.65], [10.59, 3.01, 29.35], [8.66, 4.27, 29.76], [8.66, 11.39, 30.32], [10.59, 1.16, 30.74], [2.89, 1.54, 2.1], [0.96, 0.33, 2.7], [0.96, 4.84, 2.91], [2.89, 3.54, 3.33], [2.89, 8.05, 3.89], [0.96, 6.74, 4.31], [0.96, 11.22, 4.92], [2.89, 9.94, 5.3], [2.89, 2.89, 5.64], [0.96, 1.64, 6.19], [0.96, 6.09, 6.58], [2.89, 4.8, 7.03], [2.89, 9.31, 7.54], [0.97, 8.02, 7.94], [0.96, 0.99, 8.47], [2.89, 11.24, 8.9], [2.89, 4.15, 9.32], [0.96, 2.9, 9.86], [0.97, 7.39, 10.19], [2.89, 6.12, 10.6], [2.89, 10.59, 11.17], [0.96, 9.29, 11.58], [0.96, 2.24, 12.16], [2.89, 0.95, 12.58], [2.9, 5.45, 12.83], [0.96, 4.25, 13.4], [0.95, 8.56, 13.82], [2.9, 7.33, 14.25], [2.87, 0.17, 14.8], [0.95, 10.4, 15.22], [0.93, 4.62, 15.76], [2.9, 5.87, 16.21], [2.88, 1.51, 16.73], [0.96, 2.76, 17.16], [0.98, 10.0, 17.58], [2.86, 11.25, 18.21], [2.87, 6.68, 18.51], [0.95, 8.01, 18.87], [0.95, 3.48, 19.4], [2.89, 4.74, 19.85], [2.88, 0.33, 20.43], [0.95, 1.6, 20.82], [0.95, 8.66, 21.16], [2.88, 9.92, 21.71], [2.89, 5.45, 22.1], [0.96, 6.75, 22.53], [0.96, 2.24, 23.06], [2.89, 3.52, 23.46], [2.88, 10.56, 23.99], [0.96, 0.31, 24.42], [0.96, 7.4, 24.81], [2.89, 8.65, 25.37], [2.89, 4.16, 25.7], [0.96, 5.44, 26.09], [0.96, 0.96, 26.7], [2.89, 2.26, 27.11], [2.89, 9.31, 27.67], [0.96, 10.6, 28.1], [0.96, 6.1, 28.3], [2.89, 7.3, 28.91], [6.74, 1.53, 2.09], [4.81, 0.33, 2.7], [4.81, 4.84, 2.9], [6.74, 3.54, 3.33], [6.74, 8.05, 3.89], [4.81, 6.74, 4.31], [4.81, 11.22, 4.92], [6.74, 9.94, 5.3], [6.74, 2.89, 5.63], [4.81, 1.64, 6.19], [4.81, 6.09, 6.58], [6.74, 4.8, 7.02], [6.74, 9.31, 7.54], [4.81, 8.02, 7.94], [4.82, 0.99, 8.47], [6.74, 11.25, 8.9], [6.74, 4.15, 9.3], [4.82, 2.9, 9.86], [4.82, 7.39, 10.18], [6.74, 6.11, 10.57], [6.75, 10.6, 11.17], [4.83, 9.3, 11.56], [4.81, 2.24, 12.16], [6.74, 0.94, 12.59], [6.74, 5.45, 12.79], [4.83, 4.24, 13.41], [4.84, 8.55, 13.79], [6.75, 7.28, 14.25], [6.74, 0.15, 14.82], [4.78, 10.39, 15.21], [4.84, 4.6, 15.76], [6.75, 5.94, 16.18], [6.74, 1.49, 16.74], [4.81, 2.75, 17.16], [4.79, 10.05, 17.61], [6.77, 11.2, 18.2], [6.76, 6.7, 18.41], [4.83, 7.96, 18.86], [4.83, 3.48, 19.4], [6.75, 4.8, 19.82], [6.73, 0.31, 20.42], [4.82, 1.6, 20.82], [4.8, 8.67, 21.15], [6.74, 9.91, 21.71], [6.74, 5.45, 22.1], [4.81, 6.75, 22.53], [4.81, 2.24, 23.06], [6.74, 3.52, 23.46], [6.74, 10.56, 23.99], [4.81, 0.31, 24.42], [4.81, 7.4, 24.81], [6.74, 8.65, 25.37], [6.74, 4.16, 25.7], [4.81, 5.44, 26.08], [4.81, 0.96, 26.7], [6.74, 2.27, 27.11], [6.74, 9.31, 27.67], [4.81, 10.6, 28.1], [4.81, 6.1, 28.3], [6.74, 7.3, 28.91], [10.59, 1.53, 2.09], [8.66, 0.33, 2.7], [8.66, 4.84, 2.9], [10.59, 3.54, 3.33], [10.59, 8.05, 3.89], [8.66, 6.74, 4.31], [8.66, 11.22, 4.92], [10.59, 9.94, 5.3], [10.59, 2.89, 5.63], [8.66, 1.64, 6.18], [8.66, 6.09, 6.58], [10.59, 4.8, 7.02], [10.59, 9.31, 7.55], [8.66, 8.02, 7.94], [8.67, 0.99, 8.46], [10.59, 11.24, 8.9], [10.59, 4.15, 9.3], [8.66, 2.89, 9.86], [8.67, 7.39, 10.18], [10.59, 6.11, 10.57], [10.59, 10.59, 11.18], [8.67, 9.29, 11.59], [8.66, 2.24, 12.16], [10.59, 0.95, 12.58], [10.59, 5.45, 12.79], [8.67, 4.24, 13.4], [8.67, 8.54, 13.83], [10.59, 7.28, 14.25], [10.57, 0.16, 14.81], [8.66, 10.38, 15.23], [8.66, 4.61, 15.76], [10.57, 5.94, 16.18], [10.59, 1.5, 16.74], [8.66, 2.75, 17.16], [8.68, 9.99, 17.58], [10.59, 11.21, 18.2], [10.59, 6.7, 18.41], [8.67, 8.0, 18.85], [8.66, 3.49, 19.4], [10.59, 4.8, 19.82], [10.58, 0.31, 20.42], [8.66, 1.6, 20.8], [8.66, 8.65, 21.15], [10.58, 9.91, 21.71], [10.58, 5.45, 22.1], [8.66, 6.75, 22.54], [8.66, 2.23, 23.05], [10.58, 3.52, 23.46], [10.58, 10.56, 23.99], [8.66, 0.31, 24.42], [8.66, 7.4, 24.81], [10.58, 8.65, 25.37], [10.58, 4.16, 25.7], [8.66, 5.44, 26.09], [8.66, 0.96, 26.7], [10.58, 2.27, 27.11], [10.59, 9.31, 27.68], [8.66, 10.6, 28.1], [8.66, 6.1, 28.3], [10.59, 7.3, 28.91], [3.45, 8.19, 16.69]]}, "run_times": ["search for forms and paths on the learned potential PET-MAD (205 atoms): 5,338 s on 16 vCPUs (AMD EPYC 9755).", "r²SCAN relaxations of forms, paths and saddles in the DFT code, 65 runs (205 atoms): 27 to 581 s each on one H100.", "search for forms and paths on the learned potential PET-MAD, 15 runs (205 to 217 atoms): 2 to 1,053 s each on 8 vCPUs (AMD EPYC 9755).", "r²SCAN single point, with a search for lower electronic states, in the DFT code, 19 runs (205 to 217 atoms): 17 to 57 s each on one H100.", "HSE06 stresses of the perfect crystal, for its lattice, in the DFT code (2 atoms): 7 s on 16 vCPUs (AMD EPYC).", "HSE06 single point, with a search for lower electronic states, in the DFT code, 8 runs (205 to 217 atoms): 39 to 91 s each on one H100.", "r²SCAN electronic permittivity of the perfect crystal (2 atoms): 3 s on 16 vCPUs (AMD EPYC).", "DD-PBE0 stresses of the perfect crystal, for its lattice, in the DFT code (2 atoms): 12 s on 16 vCPUs (AMD EPYC).", "DD-PBE0 single point, with a search for lower electronic states, in the DFT code, 8 runs (204 to 217 atoms): 33 to 69 s each on one H100.", "PBEsol stresses of the perfect crystal, for its lattice, in the DFT code (2 atoms): 3 s on 16 vCPUs (AMD EPYC).", "PBEsol single point, with a search for lower electronic states, in the DFT code, 9 runs (204 to 217 atoms): 12 to 31 s each on one H100.", "r²SCAN single point, with a search for lower electronic states, in the DFT code (204 atoms): 16 s on one H200.", "HSE06 single point, with a search for lower electronic states, in the DFT code (204 atoms): 29 s on one H200.", "r²SCAN band edges of the perfect crystal (2 atoms): 3 s on 16 vCPUs (AMD EPYC).", "HSE06 band edges of the perfect crystal (2 atoms): 5 s on 16 vCPUs (AMD EPYC).", "DD-PBE0 band edges of the perfect crystal (2 atoms): 5 s on 16 vCPUs (AMD EPYC).", "PBEsol band edges of the perfect crystal (2 atoms): 4 s on 16 vCPUs (AMD EPYC).", "r²SCAN relaxations of forms, paths and saddles in the DFT code, 19 runs (217 atoms): 508 to 10,644 s each on 16 vCPUs (AMD EPYC 9755, Intel Xeon 6975P-C).", "DD-PBE0 single point, with a search for lower electronic states, in the DFT code (216 atoms): 41 s on one H200."]}